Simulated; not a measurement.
{"formula": "ScVRh4Ga2", "space_group": "P4/mmm", "property": "orbital make-up of the electronic states", "method": {"name": "r²SCAN, with Löwdin's projections of the states", "program": "our DFT code", "known_error": "In our tests on 61 crystals, our DFT code and VASP agreed within 0.05 eV on a centre and 1 point on a share nine times in ten, but another choice of orbitals often changes a share by 10 to 60% of itself, and typically moves a centre by 0.1 eV, or by 0.3 for an early metal's d and 0.7 for a metal's p."}, "notes": ["Our DFT code projects the states on free atoms' orbitals, made orthogonal by Löwdin's method, and our own script averages over energy, so counts and shares are approximate.", "The remaining notes are on the crystal's structure and ground state.", "r²SCAN can give a metal moments that are too large, or that the real one lacks, and can choose the wrong order."], "caution": "The crystal's structure or ground state is in some doubt; see the notes after the results.", "structure": {"cell": {"a": 4.314, "c": 6.12}, "sites": [["Sc", "1a", 0, 0, 0], ["V", "1d", 0.5, 0.5, 0.5], ["Rh", "4i", 0, 0.5, 0.2582], ["Ga", "1b", 0, 0, 0.5], ["Ga", "1c", 0.5, 0.5, 0]], "relaxed_in": "r²SCAN", "starting_structure": "a calculated one from the Open Quantum Materials Database"}, "values": {"filled_shells": null, "shares_at_the_fermi_level_percent": null}, "ground_state": {"method": "r²SCAN", "program": "our DFT code", "energy_above_hull_meV_per_atom": 20, "magnetic_order": "ferromagnetic", "kind_of_order_is_decided_in_this_method": false}, "notes_on_the_results": {"notes": ["A run for this analysis departs from the ground state's: a moment differs by 0.23 μB. So one of the two isn't converged, or they are in different states. For that reason its figures, which follow, don't count as the crystal's values. Filled states per atom, of the shells that this analysis covers, with their centre, and in brackets their mean energies around the 10% and the 90% mark: Sc 3d, 1.8 electrons at −3.16 eV (−6.17 to −1.03); V 3d, 3.7 electrons at −2.29 eV (−4.92 to −0.23); Rh 4d, 8.4 electrons at −3.22 eV (−5.00 to −1.70); Ga 4s, 1.2 electrons at −7.63 eV (−9.00 to −2.27); Ga 4p, 2.3 electrons at −4.00 eV (−5.81 to −1.27). Energies are from the Fermi level, and states are counted down to −12 eV, or −17 for Sc 3d, V 3d, Ga 4s and Ga 4p. A shell may have gaps between its marks, and a little weight in a distant band can pull either one far out. The d shell of Sc is wide enough to take in part of its neighbours' states, so its count can be too high.", "A run for this analysis departs from the ground state's: a moment differs by 0.23 μB. So one of the two isn't converged, or they are in different states. For that reason its figures, which follow, don't count as the crystal's values. States at the Fermi level, per eV and per atom of each element: Sc 3d 0.204, V 3d 1.664, Rh 4d 0.444, Ga 4s 0.016 and Ga 4p 0.205. So the states there are 5% Sc 3d, 39% V 3d, 42% Rh 4d, 1% Ga 4s, 10% Ga 4p and 4% in other orbitals. The d shell of Sc is wide enough to take in part of its neighbours' states, so its share can be too high. All the states, of both spins, per eV and atom: 0.530 at the Fermi level. Below it they average 0.455 over 0.3 eV and 0.389 over 1.5 eV, and above it 0.613 and 0.743. Within 1.5 eV of the Fermi level, and averaged over about 0.1 eV, that density is highest (1.07) at +0.35 eV. It is lowest (0.18) at −0.70 eV.", "The remaining notes are on the crystal's structure and ground state.", "Started from a learned potential's guess instead, DFT relaxes the crystal into another form, with space group P4/mmm and 14.26 Å³ per atom, which is 6 meV per atom lower, and which the energy above the hull doesn't count."]}, "run_times": {"this_property": ["Our DFT code, r²SCAN single point with density of states, 2 runs (8 atoms, 2,475-point k-mesh for the density of states, spin-polarised): 16 s (384 k-points) and 41 s (1,521 k-points) on 16 vCPUs (AMD EPYC)."]}}